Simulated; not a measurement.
{"formula": "Ag2GeS3", "space_group": "Cmc2_1", "property": "Seebeck coefficient against doping and temperature", "of": {"carriers": "electrons"}, "method": {"name": "Boltzmann equation at a constant relaxation time, on HSE06's bands with spin–orbit coupling, as our own script fitted them to its levels and r²SCAN's", "program": "The DFT code and BoltzTraP2 26.3.1", "known_error": "In our tests on 16 doped crystals with gaps under 1 eV in r²SCAN, it missed 66 measured coefficients by 20 μV/K in the median, and nine in ten by under 70."}, "notes": ["BoltzTraP2 interpolated the bands from 135 k-points that symmetry leaves distinct, and misses further points near the edges by about 2 meV.", "Each mass is that of one parabolic band with as many electrons and the same conductivity or Seebeck coefficient.", "The values without an axis are for grains of all orientations side by side.", "While one sign of carrier conducts, the coefficient depends on how the relaxation time changes with energy, and not on its length. The second set of values has scattering in proportion to the density of states, which in doped crystals missed measurements by more, nearly always falling short, and sometimes had the wrong sign.", "The highest power factor is sought among the dopings of 10¹⁷ to 10²¹ per cm³ that give the coefficient the carriers' own sign, and leave the Fermi level within 0.5 eV of the gap.", "Doping only moves the Fermi level in the static crystal's bands, which is crude at 10²¹ per cm³. Phonon drag and polarons are left out, and whether the crystal can be so doped or so heated isn't calculated.", "The remaining notes are on the crystal's structure and ground state.", "r²SCAN puts Cu's and Ag's filled d levels too high, so such a compound's gap is typically 0.6 to 1.1 eV too narrow, and can close."], "caution": "Some of these results are doubtful; see the notes after them.", "values": {"net_doping_per_cm3": [1e+18, 1e+19, 1e+20, 1e+21], "seebeck_coefficient_microvolt_per_K": {"300 K": [-294, -122, -33, null], "600 K": [-386, -199, -66, null], "900 K": [-444, -252, -97, null]}, "seebeck_coefficient_with_scattering_by_density_of_states_microvolt_per_K": {"300 K": [-241, -81, -8, null], "600 K": [-328, -144, -19, null], "900 K": [-380, -189, -36, null]}, "seebeck_coefficient_by_axis_microvolt_per_K": {"a": {"300 K": [-293, -121, -31, null], "600 K": [-384, -197, -62, null], "900 K": [-440, -248, -91, null]}, "b": {"300 K": [-294, -122, -32, null], "600 K": [-386, -198, -64, null], "900 K": [-442, -249, -93, null]}, "c": {"300 K": [-294, -123, -35, null], "600 K": [-388, -200, -69, null], "900 K": [-447, -255, -104, null]}}, "conductivity_over_relaxation_time_1e18_per_ohm_m_s": {"300 K": [0.13, 1.2, 9.0, null], "600 K": [0.12, 1.1, 8.6, null], "900 K": [0.11, 1.0, 7.9, null]}, "conductivity_over_relaxation_time_by_axis_1e18_per_ohm_m_s": {"a": {"300 K": [0.11, 1.0, 7.1, null], "600 K": [0.095, 0.91, 6.7, null], "900 K": [0.084, 0.81, 6.1, null]}, "b": {"300 K": [0.11, 1.1, 7.8, null], "600 K": [0.1, 0.99, 7.5, null], "900 K": [0.092, 0.89, 6.8, null]}, "c": {"300 K": [0.17, 1.6, 12, null], "600 K": [0.15, 1.5, 12, null], "900 K": [0.14, 1.4, 11, null]}}, "undoped_seebeck_coefficient_microvolt_per_K": {"900 K": -658}, "undoped_seebeck_coefficient_with_scattering_by_density_of_states_microvolt_per_K": {"900 K": -896}, "undoped_seebeck_coefficient_by_axis_microvolt_per_K": {"a": {"900 K": -511}, "b": {"900 K": -718}, "c": {"900 K": -719}}, "undoped_conductivity_over_relaxation_time_1e18_per_ohm_m_s": {"900 K": 0.00026}, "undoped_conductivity_over_relaxation_time_by_axis_1e18_per_ohm_m_s": {"a": {"900 K": 0.00022}, "b": {"900 K": 0.00022}, "c": {"900 K": 0.00033}}, "undoped_carriers_of_each_sign_per_cm3": {"900 K": 2100000000000000.0}, "fermi_level_above_the_conduction_band_bottom_eV": {"300 K": [-0.02, 0.07, 0.3, null], "600 K": [-0.1, 0.04, 0.29, null], "900 K": [-0.21, -0.02, 0.26, null]}, "conductivity_mass_in_electron_masses": {"300 K": [0.22, 0.23, 0.31, null], "600 K": [0.24, 0.25, 0.33, null], "900 K": [0.27, 0.28, 0.36, null]}, "seebeck_mass_in_electron_masses": {"300 K": [0.21, 0.21, 0.24, null], "600 K": [0.22, 0.22, 0.24, null], "900 K": [0.23, 0.23, 0.25, null]}, "highest_power_factor_over_relaxation_time_1e10_W_per_m_K2_s": {"300 K": 1.8, "600 K": 4.9, "900 K": 8.3}, "doping_at_that_power_factor_per_cm3": {"300 K": 8e+18, "600 K": 2e+19, "900 K": 4e+19}, "seebeck_coefficient_at_that_power_factor_microvolt_per_K": {"300 K": -134, "600 K": -140, "900 K": -148}, "gap_of_these_bands_eV": 1.62}, "structure": {"cell": {"a": 11.823, "b": 7.039, "c": 6.45}, "sites": [["Ag", "8b", 0.1553, 0.1472, 0], ["Ge", "4a", 0, 0.3411, 0.4718], ["S", "4a", 0, 0.3587, 0.8354], ["S", "8b", 0.1563, 0.196, 0.389]], "relaxed_in": "r²SCAN", "starting_structure": "a calculated one from the Materials Project"}, "ground_state": {"method": "r²SCAN", "program": "dft", "energy_above_hull_meV_per_atom": 0, "magnetic_order": "none"}, "notes_on_the_results": {"notes": ["The bands are r²SCAN's, corrected by a fit to HSE06's own levels at 38 k-points. Near the edges the fit misses a point that is left out of it by about 3 meV, on average.", "The bands have a gap of 1.62 eV, against a gap of 0.92 eV in r²SCAN with spin–orbit coupling.", "Within 0.3 eV of their bottom, the conduction bands have minima at Γ (one valley).", "The undoped values hang on the gap, and the coefficient above all on the assumption that electrons and holes have the same relaxation time. At 900 K they hold only for a perfect crystal, since a real one's defects can outnumber so few carriers. At 900 K the coefficient can be tens of μV/K off, since the sums count no state over 18 kT from the Fermi level. At 300 and 600 K the gap is too wide for the sums to give them.", "A null Seebeck coefficient at one doping is where the Fermi level would lie over 0.5 eV beyond the gap, which wasn't calculated."]}, "run_times": {"this_property": ["r²SCAN+SOC single point with band energies, 6 runs (12 atoms, 72 k-points): from 26 s (bands at 12 k-points) to 2.5 min (bands at 99 k-points) on 16 vCPUs, summing to 7.3 min.", "Gaussian-process model of a hybrid's correction to the bands, 3 runs: 1 to 2 s each on 4 vCPUs (Intel Xeon), summing to 5 s.", "HSE06+SOC single point with band energies, 3 runs (12 atoms, 3×3×3 k-mesh, light settings): from 4.3 min (bands at 9 k-points) to 5.3 min (bands at 12 k-points) on 32 vCPUs (AMD EPYC), summing to 14 min.", "BoltzTraP2, band interpolation and Boltzmann transport (12 atoms, 16 bands, 135 irreducible k-points): 10 s on 4 vCPUs (Intel Xeon).", "BoltzTraP2, band interpolation and search for valleys (12 atoms, 16 bands, 135 irreducible k-points): 7 s on 4 vCPUs (Intel Xeon).", "Together these used 9.5 vCPU-hours."]}}